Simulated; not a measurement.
{"formula": "KNa2P3O6N3H3·2H2O", "space_group": "P-1", "property": "band gap", "method": {"name": "HSE06, without phonons or spin–orbit coupling, but for the values that name the coupling", "program": "dft"}, "notes": ["Coordinates of k are in the reciprocal axes of the conventional cell."], "values": {"band_gap_eV": 6.67, "gap_type": "indirect", "valence_top_at": "zone-boundary point k = (0.5, 0.5, 0)", "conduction_bottom_at": "Γ", "least_direct_gap_eV": 6.72, "least_direct_gap_at": "Γ", "band_gap_with_spin_orbit_eV": 6.67}, "structure": {"cell": {"a": 7.904, "b": 7.984, "c": 8.479, "alpha": 76.31, "beta": 83.3, "gamma": 77.03}, "sites": [["K", "2i", 0.1199, 0.214, 0.4502], ["Na", "2i", 0.3508, 0.3477, 0.0055], ["Na", "2i", 0.4277, 0.4863, 0.3342], ["P", "2i", 0.0518, 0.6643, 0.151], ["P", "2i", 0.2493, 0.7904, 0.8449], ["P", "2i", 0.2883, 0.9111, 0.1398], ["O", "2i", 0.1399, 0.3226, 0.8024], ["O", "2i", 0.1781, 0.4961, 0.2089], ["O", "2i", 0.1968, 0.8813, 0.6748], ["O", "2i", 0.2605, 0.0892, 0.1794], ["O", "2i", 0.269, 0.5568, 0.5647], ["O", "2i", 0.4004, 0.6371, 0.8659], ["O", "2i", 0.4446, 0.7722, 0.1964], ["O", "2i", 0.4531, 0.1959, 0.5109], ["N", "2i", 0.0737, 0.7194, 0.9468], ["N", "2i", 0.1091, 0.8272, 0.2182], ["N", "2i", 0.2875, 0.9416, 0.9364], ["H", "2i", 0.0048, 0.927, 0.2264], ["H", "2i", 0.0416, 0.2149, 0.1026], ["H", "2i", 0.2218, 0.4769, 0.658], ["H", "2i", 0.2457, 0.6717, 0.5924], ["H", "2i", 0.2573, 0.0702, 0.8759], ["H", "2i", 0.4439, 0.8707, 0.5368], ["H", "2i", 0.4838, 0.1976, 0.6192]], "relaxed_in": "r²SCAN", "starting_structure": "a calculated one from the Materials Project"}, "ground_state": {"method": "r²SCAN", "program": "dft", "energy_above_hull_meV_per_atom": 62, "band_gap_eV": 5.63, "magnetic_order": "none"}, "notes_on_the_results": {"notes": ["Spin–orbit coupling doesn't change the gap in r²SCAN on this structure, and so is taken not to change HSE06's."], "on_the_method": {"known_error": "In our tests on 19 crystals other than halides to which it gave over 6 eV, HSE06 missed the measured gap, mostly an edge of absorption, by 0.65 eV on average, and was usually too narrow."}}, "run_times": {"this_property": ["HSE06 single point with band energies (48 atoms, 12 k-points, bands at 7 k-points): 35 s on 16 vCPUs (AMD EPYC).", "r²SCAN+SOC single point with band energies (48 atoms, 3×3×3 k-mesh, with a search for the band edges over many further k-points): 32 s on 16 vCPUs (AMD EPYC).", "Together these used 18 vCPU-minutes.", "Of these, the runs added for a study of the band edges with spin–orbit coupling (methods run: r²SCAN+SOC) used 8.5 vCPU-minutes.", "A calculation may also rest on runs that weren't added for it."]}}